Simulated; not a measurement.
{"formula": "BaRh2Ge2", "space_group": "P2_1/c", "property": "plasma frequency and Fermi velocity", "method": {"name": "r²SCAN", "program": "The DFT code and BoltzTraP2 26.3.1", "known_error": "In our tests on 28 metals, its plasma frequencies missed the measured ones by 13% in the median and were mostly too high, most of all in the magnets Fe and FeSn, at 1.7 and 2.6 times the measured."}, "notes": ["BoltzTraP2 interpolated the bands from 370 irreducible k-points. The sums over the Fermi surface are at 300 K, without spin–orbit coupling. The plasma frequency is Drude's, unscreened. All electrons are taken to have one mean free path λ, which isn't calculated. Correlations that make electrons heavier are left out."], "caution": "The crystal's structure or ground state is in some doubt; see the notes after the results.", "values": {"plasma_frequency_eV": 2.22, "rms_fermi_velocity_1e5_m_per_s": 3.46, "resistivity_times_mean_free_path_1e-16_ohm_m2": 36.3, "lowest_plasma_frequency_eV": 1.47, "highest_plasma_frequency_eV": 3.17, "resistivity_times_mean_free_path_along_best_axis_1e-16_ohm_m2": 18.8, "resistivity_times_mean_free_path_along_worst_axis_1e-16_ohm_m2": 74.9}, "structure": {"cell": {"a": 8.179, "b": 6.772, "c": 7.884, "beta": 92.85}, "sites": [["Ba", "4e", 0.234, 0.115, 0.4949], ["Rh", "4e", 0.1439, 0.6652, 0.6695], ["Rh", "4e", 0.3755, 0.6019, 0.3894], ["Ge", "4e", 0.0747, 0.5797, 0.3663], ["Ge", "4e", 0.4405, 0.6517, 0.6885]], "relaxed_in": "r²SCAN", "starting_structure": "a calculated one from the Open Quantum Materials Database"}, "ground_state": {"method": "r²SCAN", "program": "dft", "energy_above_hull_meV_per_atom": 16, "magnetic_order": "none"}, "notes_on_the_results": {"notes": ["The plasma frequency is 3.17 eV along b, 1.63 at 6° from [10−1] and 1.47 at 8° from [101], with a root mean square of 2.22. On their own k-mesh, these sums have 0.34 states per eV and atom at the Fermi level.", "The resistivity times λ is 18.8 × 10⁻¹⁶ Ω m² along b, 62.5 along [10−1] and 74.9 at 3° from [101], with a harmonic mean of 36.3.", "The remaining notes are on the crystal's structure and ground state.", "The crystal lies 16 meV per atom above another structure of this formula, one from the Materials Project in space group I4/mmm."]}, "run_times": {"this_property": ["r²SCAN single point with band energies, 5 runs (20 atoms, 120 k-points): from 46 s (bands at 56 k-points) to 2.1 min (bands at 370 k-points) on 16 vCPUs (Intel Xeon), summing to 7.6 min.", "BoltzTraP2, band interpolation and Boltzmann transport, 3 runs (20 atoms): from 2 s (7 bands, 56 irreducible k-points) to 2 s (8 bands, 370 irreducible k-points) on 4 vCPUs (AMD EPYC), summing to 6 s.", "Together these used 2.0 vCPU-hours."]}}